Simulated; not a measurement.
{"formula": "Sc2Se3", "space_group": "Fddd", "property": "self-trapping of a carrier as a small polaron", "of": {"carrier": "hole"}, "method": {"name": "r²SCAN supercell at one k-point, searched from several distortions in PBEsol, with the carrier's self-interaction avoided by taking its energy from an orbital of the distorted, neutral cell and its forces from a run with a twentieth of it", "program": "VASP 6.6.1, with our DFT code for the permittivities", "known_error": "In 34 cases in oxides and halides, of which only three were free holes, it agreed with measurement on whether a carrier traps itself."}, "notes": ["A starting distortion around a single atom was calculated for Se, and for no other element."], "structure": {"origin_choice": 2, "cell": {"a": 7.724, "b": 10.88, "c": 23.077}, "sites": [["Sc", "16g", 0.125, 0.125, 0.042], ["Sc", "16g", 0.125, 0.125, 0.3762], ["Se", "16e", 0.3704, 0.125, 0.125], ["Se", "32h", 0.1198, 0.3722, 0.2066]], "relaxed_in": "r²SCAN", "starting_structure": "a calculated one from the Materials Project"}, "values": {"trapping_energy_eV": 0.0}, "ground_state": {"method": "r²SCAN", "program": "our DFT code", "energy_above_hull_meV_per_atom": 0, "magnetic_order": "none"}, "notes_on_the_results": {"notes": ["The supercell has 60 atoms, and its images lie 10.9 Å apart. In that cell, at one mean-value k-point, away from Γ, VASP relaxed four starting distortions with PBEsol, in which none bound the hole, and then the likeliest of them with r²SCAN. In r²SCAN, at that k-point, the undistorted cell's highest filled orbital is 90% on Se and 10% on Sc, counting only what lies within spheres about the atoms.", "No self-trapped hole was found. From the likeliest starting structure it spread too far to count as localised in both functionals, even when the forces that it exerts on the atoms were artificially increased. So the trapping energy is given as 0. A large polaron, wider than the cell, isn't ruled out.", "The remaining notes are on the crystal's structure and ground state.", "At its size, the gap in r²SCAN is typically 20 to 40% too narrow, by our tests, and can be under half the real one."]}, "run_times": {"this_property": ["Our DFT code, r²SCAN single point (20 atoms, 25 k-points): 17 s on 4 vCPUs (Intel Xeon Platinum 8488C).", "Our DFT code, r²SCAN DFPT Γ-point phonons, permittivity and Born charges with their ground state (20 atoms, 48 k-points, further k-points of its own for the field's response): 8 s on one H100 GPU.", "pydefect, finite-size charge corrections: 3 s on 4 vCPUs (Intel Xeon)."]}}